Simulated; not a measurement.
{"formula": "Al5C3N", "space_group": "P6_3mc", "property": "lattice thermal conductivity", "of": {"temperature_K": 300}, "method": {"name": "the phonons' Boltzmann equation with three-phonon, four-phonon and isotope scattering, and wave-like tunnelling between branches, on forces from r²SCAN", "program": "The DFT code, phono3py 4.13 and FourPhonon 1.3, with our own scripts for the force constants", "known_error": "In our test of r²SCAN near 300 K on 44 crystals that are bonded in three dimensions, it lay typically 13% above single crystals' measured values and 50% above polycrystals', and one in ten was off by a factor of 2."}, "notes": ["The crystal is taken as perfectly ordered, and any mixing of its elements on one kind of site, as in a solid solution, would usually lower the conductivity, and greatly if their masses differ widely.", "The conductivity is a mean over directions, for the perfect lattice as it is at 0 K, whether or not that survives to this temperature.", "The force constants were fitted to the forces in 78 randomly displaced supercells, with Born charges found by perturbation theory with r²SCAN.", "The strongest bonds set the cubic forces' share, which says little of a loosely held atom.", "The carriers' medians are weighted by the heat that each mode carries, and that of the free path needn't be the product of the other two. These medians follow whichever modes still carry the heat, so more scattering can raise them.", "Branches are counted from the lowest at each wavevector.", "The phonons' mesh has 363 wavevectors, and a listed mode's share of the heat is that of all its equivalent wavevectors together. The modes nearest Γ also stand for the longer waves that the mesh misses, so their shares, and those of the lowest frequencies, depend on the mesh.", "Tunnelling between branches is in the conductivity, and is left out of the shares of the heat and of the medians. Tunnelling isn't calculated again for any figure in grains, with one isotope or without four-phonon scattering.", "The grains' walls are taken to scatter every phonon.", "Wavevectors q are in the reciprocal axes of the conventional cell.", "The remaining notes are on the crystal's structure and ground state.", "A real form can lie above another if it is made at high pressure or temperature. DFT can also misrank two forms, as r²SCAN puts rutile above anatase, and hcp Co above bcc.", "The gap in r²SCAN is typically 20 to 30% too narrow, by our tests."], "caution": "The crystal's structure or ground state is in some doubt; see the notes after the results.", "values": {"conductivity_W_per_m_K": 26, "conductivity_by_axis_W_per_m_K": {"a": 29, "b": 29, "c": 20}, "isotopically_pure_conductivity_W_per_m_K": 26, "conductivity_in_100_nm_grains_W_per_m_K": 16, "lattice_thermal_diffusivity_mm2_per_s": 11, "isochoric_heat_capacity_MJ_per_m3_K": 2.39, "heat_carriers": {"median_free_path_nm": 45, "median_speed_km_per_s": 5.4, "median_lifetime_ps": 9.0, "percent_of_heat_capacity_that_carries_half_the_heat": 1.9}, "frequency_below_which_heat_is_carried_cm-1": {"50%": 149, "90%": 352}, "percent_of_heat_by_frequency_cm-1": {"0 to 50": 5, "50 to 100": 22, "100 to 150": 21, "150 to 200": 15, "200 to 250": 11, "250 to 300": 7, "300 to 350": 8, "350 to 400": 5, "over 400": 5}, "percent_of_heat_by_branch": {"1": 12, "2": 16, "3": 7, "4": 10, "5": 9, "6": 4, "7 to 54": 42}, "modes_that_carry_the_most_heat": [{"branch": 5, "at": "q = (1/11, 0, 1/3)", "equivalent_wavevectors": 12, "frequency_cm-1": 121, "speed_km_per_s": 9.8, "lifetime_ps": 13, "percent_of_heat": 5.8}, {"branch": 2, "at": "q = (1/11, 0, 1/3)", "equivalent_wavevectors": 12, "frequency_cm-1": 76, "speed_km_per_s": 6.2, "lifetime_ps": 27, "percent_of_heat": 5.0}, {"branch": 2, "at": "q = (1/11, 0, 0)", "equivalent_wavevectors": 6, "frequency_cm-1": 65, "speed_km_per_s": 6.1, "lifetime_ps": 43, "percent_of_heat": 4.7}, {"branch": 1, "at": "q = (1/11, 0, 1/3)", "equivalent_wavevectors": 12, "frequency_cm-1": 70, "speed_km_per_s": 5.7, "lifetime_ps": 23, "percent_of_heat": 3.5}, {"branch": 4, "at": "q = (1/11, 0, 0)", "equivalent_wavevectors": 6, "frequency_cm-1": 111, "speed_km_per_s": 9.8, "lifetime_ps": 12, "percent_of_heat": 3.2}, {"branch": 2, "at": "q = (0, 0, 1/3)", "equivalent_wavevectors": 2, "frequency_cm-1": 31, "speed_km_per_s": 6.0, "lifetime_ps": 190, "percent_of_heat": 2.7}, {"branch": 1, "at": "q = (0, 0, 1/3)", "equivalent_wavevectors": 2, "frequency_cm-1": 31, "speed_km_per_s": 6.0, "lifetime_ps": 190, "percent_of_heat": 2.7}, {"branch": 8, "at": "q = (1/11, 0, 1/3)", "equivalent_wavevectors": 12, "frequency_cm-1": 150, "speed_km_per_s": 9.4, "lifetime_ps": 9.9, "percent_of_heat": 2.5}], "heat_capacity_weighted_anharmonic_linewidth_percent_of_frequency": 0.93, "cubic_forces_at_classical_thermal_displacements_percent_of_harmonic": 13, "four_phonon_percent_of_heat_carrying_phonons_scattering": 4, "tunnelling_percent_of_conductivity": 1}, "structure": {"cell": {"a": 3.289, "c": 21.682}, "sites": [["Al", "2a", 0, 0, 0], ["Al", "2a", 0, 0, 0.1883], ["Al", "2b", "1/3", "2/3", 0.0846], ["Al", "2b", "1/3", "2/3", 0.3028], ["Al", "2b", "1/3", "2/3", 0.8946], ["C", "2a", 0, 0, 0.0985], ["C", "2a", 0, 0, 0.3455], ["C", "2b", "1/3", "2/3", 0.9817], ["N", "2b", "1/3", "2/3", 0.218]], "relaxed_in": "r²SCAN", "starting_structure": "a measured one from the Crystallography Open Database"}, "ground_state": {"method": "r²SCAN", "program": "dft", "energy_above_hull_meV_per_atom": 55, "magnetic_order": "none"}, "notes_on_the_results": {"notes": ["The conductivity would be 4% higher without four-phonon scattering, and 3% lower in the relaxation-time approximation.", "Our own correction for the longest sound waves, which phono3py's mesh samples poorly, gives 10% of the conductivity.", "A separate calculation of its harmonic spectrum, by frozen waves, found no imaginary mode at its own wavevectors.", "The remaining notes are on the crystal's structure and ground state.", "Another structure of this formula, one from the Materials Project in space group P6_3/mmc, lies 9 meV per atom below the crystal."]}, "run_times": {"this_property": ["Drawing of randomly displaced supercells: 2 s on 4 vCPUs (AMD EPYC).", "r²SCAN single point, 82 runs: from 4 s (54 atoms, 9 k-points) to 15 s (90 atoms, 10 k-points) on 16 vCPUs (AMD EPYC), summing to 12 min.", "r²SCAN DFPT permittivity and Born charges with their ground state (18 atoms, 128 k-points, 128-point k-mesh for the density and further k-points of its own for the field's response): 14 s on 16 vCPUs (AMD EPYC).", "phono3py and FourPhonon, phonon Boltzmann transport with three-phonon scattering and randomly sampled four-phonon processes, after a fit of force constants to given forces (18 atoms, 363 three-phonon q-points): 2.8 min on 16 vCPUs (Intel Xeon).", "Together these used 4.0 vCPU-hours."]}}